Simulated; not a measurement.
{"formula": "La2Ni4Sn3Sb", "space_group": "P-4m2", "property": "Mössbauer parameters", "of": {"nucleus": "121Sb"}, "method": {"name": "r²SCAN", "program": "dft", "known_error": "In our tests its isomer shifts missed 16 measured ones by 0.5 mm/s on average, and its quadrupole couplings missed 83 measured ones of various elements, three of them Sb's, by 10% in the median."}, "notes": ["The parameters are for atoms at rest. Velocities are for the γ ray of 37.13 keV. The coupling is eQVzz, for the ground level's tabulated quadrupole moment Q of −543 mb (Stone, IAEA, INDC(NDS)-0833, 2021).", "The isomer shift is against InSb, from the density at the nucleus by a straight line that is fitted to the measured shifts of 16 sites. In our tests that line put InSb itself at +0.47 mm/s, and not at zero. How well it ranks similar crystals hasn't been tested.", "Spin–orbit coupling is left out, which can move the gradients at and beside Sn and Sb. In our tests it moved some heavy elements' by next to nothing, and Bi's in Bi₂Se₃ by over half."], "values": {"sites": {"Sb": {"isomer_shift_mm_per_s": 1.19, "quadrupole_coupling_mm_per_s": 7.67, "Vzz_1e21_V_per_m2": -17.5, "asymmetry": 0, "Vzz_axis": "along c"}}}, "structure": {"cell": {"a": 4.495, "c": 10.065}, "sites": [["La", "2g", 0, 0.5, 0.2401], ["Ni", "1a", 0, 0, 0], ["Ni", "1b", 0.5, 0.5, 0], ["Ni", "2g", 0, 0.5, 0.6223], ["Sn", "1c", 0.5, 0.5, 0.5], ["Sn", "2g", 0, 0.5, 0.8766], ["Sb", "1d", 0, 0, 0.5]], "relaxed_in": "r²SCAN", "starting_structure": "a calculated one from the Alexandria database"}, "ground_state": {"method": "r²SCAN", "program": "dft", "energy_above_hull_meV_per_atom": 55, "magnetic_order": "none"}, "notes_on_the_results": {"notes": ["By Löwdin's projections, Sb's valence shell holds 1.57 s and 3.51 p electrons, of which the p orbital along the axis of Vzz holds 1.30 electrons, and the two across it 1.10 each on average. These counts move charge from anions to cations, so they compare only between sites with like neighbours, and to about 0.03 electron. In our tests such counts followed large changes of a gradient, but not always those of about 10%. In a few test crystals an s electron was worth about −19 mm/s of shift, and a p electron +1."]}, "run_times": {"this_property": ["r²SCAN single point with electric field gradients, 2 runs (10 atoms): 27 s (968 k-points) and 41 s (1,960 k-points) on 16 vCPUs (AMD EPYC).", "r²SCAN single point (10 atoms, 432 k-points): 65 s on 4 vCPUs (AMD EPYC).", "Together these used 22 vCPU-minutes."]}}